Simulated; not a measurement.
{"formula": "La2MgAg2", "space_group": "P4/mbm", "property": "orbital make-up of the electronic states", "method": {"name": "r²SCAN, with Löwdin's projections of the states", "program": "our DFT code", "known_error": "In our tests on 61 crystals, our DFT code and VASP agreed within 0.05 eV on a centre and 1 point on a share nine times in ten, but another choice of orbitals often changes a share by 10 to 60% of itself, and typically moves a centre by 0.1 eV, or by 0.3 for an early metal's d and 0.7 for a metal's p."}, "notes": ["Our DFT code projects the states on free atoms' orbitals, made orthogonal by Löwdin's method, and our own script averages over energy, so counts and shares are approximate.", "A shell's centre is the mean energy of the middle 80% of its filled states, over all its element's atoms, and its marks are the means around their 10% and 90% points. Its count includes its share of the bonds, so a formally empty shell has one too.", "Energies are from the Fermi level, and states are counted down to −12 eV, or −17 for La 5d. A shell may have gaps between its marks, so its centre is a mean and needn't be a level. Weight in a distant band can pull a mark far out, and the centre too.", "Densities of states are of both spins, and are converged to about 5%, except beside narrow peaks and in dips. Those at the Fermi level are averaged over about 0.1 eV, so beside a steep edge they take in its tail.", "The rest of the states lies in shells that aren't named, such as most elements' outer s, or in no orbital, as between the atoms. Most metals' empty p shells aren't projected on, so their neighbours' counts and shares take in part of that weight.", "The d shell of La is wide enough to take in part of the neighbours' states, so its weight in the filled states and at the Fermi level can be too high.", "The f shell of La is empty in the free atom, so its count is mixed in from other states, and its weight in the filled states and at the Fermi level depends much on the projection."], "values": {"filled_shells": {"La 5d": {"electrons_per_atom": 2.5, "centre_eV": -1.61, "lower_mark_eV": -4.8, "upper_mark_eV": -0.2}, "La 4f": {"electrons_per_atom": 0.1, "centre_eV": -1.52, "lower_mark_eV": -5.4, "upper_mark_eV": -0.1}, "Ag 4d": {"electrons_per_atom": 9.7, "centre_eV": -5.37, "lower_mark_eV": -5.8, "upper_mark_eV": -5.0}}, "states_at_the_fermi_level_per_eV_per_atom": 1.01, "mean_states_per_eV_per_atom_in_ranges_from_the_fermi_level": {"−1.5 to 0 eV": 0.56, "−0.3 to 0 eV": 0.82, "0 to 0.3 eV": 1.0, "0 to 1.5 eV": 0.97}, "shares_at_the_fermi_level_percent": {"La 5d": 63, "La 4f": 7, "Ag 4d": 2, "the rest": 29}, "states_at_the_fermi_level_per_eV_per_atom_of_its_element": {"La 5d": 1.59, "La 4f": 0.18, "Ag 4d": 0.042}}, "structure": {"cell": {"a": 8.244, "c": 4.092}, "sites": [["La", "4g", 0.173, 0.673, 0], ["Mg", "2b", 0, 0, 0.5], ["Ag", "4h", 0.3744, 0.8744, 0.5]], "relaxed_in": "r²SCAN", "starting_structure": "a calculated one from the Open Quantum Materials Database"}, "ground_state": {"method": "r²SCAN", "program": "our DFT code", "energy_above_hull_meV_per_atom": 4, "magnetic_order": "none"}, "notes_on_the_results": {"notes": ["Within 1.5 eV of the Fermi level the density of states, per eV and atom and averaged over about 0.1 eV, is highest (1.88) at the upper end of that range. Within 1.5 eV of the Fermi level it is lowest (0.18) at −1.35 eV."]}, "run_times": {"this_property": ["Our DFT code, r²SCAN single point with density of states (10 atoms, 225 k-points, 1,024-point k-mesh for the density of states): 18 s on 16 vCPUs (AMD EPYC)."]}}